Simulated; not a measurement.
{"formula": "NaU2O2Br6", "space_group": "Immm", "property": "orbital make-up of the electronic states", "method": {"name": "r²SCAN+rVV10, with Löwdin's projections of the states", "program": "our DFT code", "known_error": "In our tests on 61 crystals, our DFT code and VASP agreed within 0.05 eV on a centre and 1 point on a share nine times in ten, but another choice of orbitals often changes a share by 10 to 60% of itself, and typically moves a centre by 0.1 eV, or by 0.3 for an early metal's d and 0.7 for a metal's p."}, "notes": ["Our DFT code projects the states on free atoms' orbitals, made orthogonal by Löwdin's method, and our own script averages over energy, so counts and shares are approximate.", "A shell's centre is the mean energy of the middle 80% of its filled states, over all its element's atoms, and its marks are the means around their 10% and 90% points. Its count includes its share of the bonds, so a formally empty shell has one too.", "What a shell has below the lowest energy that is counted, as in the 2s bands of N, O and F, is left out, so its count can be short.", "Energies are from the valence-band top, and states are counted down to −12 eV. A shell may have gaps between its marks, so its centre is a mean and needn't be a level. Weight in a distant band can pull a mark far out, and the centre too.", "In reality the 5f states of U are much changed by spin–orbit coupling and by correlation, which are left out, so their figures are only a rough guide.", "The shares of the highest filled and the lowest empty state are means over any states that are degenerate with them. Those within 0.3 eV can differ, since a flatter band nearby can outweigh that state.", "The rest of the states lies in shells that aren't named, such as most elements' outer s, or in no orbital, as between the atoms. Most metals' empty p shells aren't projected on, so their neighbours' counts and shares take in part of that weight.", "The d shell of U is wide enough to take in part of the neighbours' states, so its weight in the filled states can be too high.", "These states are calculated without spin–orbit coupling, which would split Br 4p.", "The remaining notes are on the crystal's structure and ground state.", "A partly filled 5f shell has several states in r²SCAN, and a calculation can end in one that is up to 0.1 eV per atom above the lowest, with another gap and another ranking of the magnetic orders.", "The ground state's moments on uranium are the spins alone, without the orbital moments that spin–orbit coupling brings. The real moments on uranium, and their order, may be quite different, or they may vanish.", "r²SCAN puts the filled 5f levels of uranium too high and the empty ones too low, so the real gap may be much wider than r²SCAN's, as it was by 1.5 to 2 eV in our tests of three dioxides.", "r²SCAN+rVV10 can choose the wrong magnetic order, or give one to a crystal that really has none."], "values": {"filled_shells": {"U 6d": {"electrons_per_atom": 1.7, "centre_eV": -4.2, "lower_mark_eV": -5.6, "upper_mark_eV": -2.4}, "U 5f": {"electrons_per_atom": 2.8, "centre_eV": -1.72, "lower_mark_eV": -4.4, "upper_mark_eV": -0.1}, "O 2p": {"electrons_per_atom": 4.4, "centre_eV": -4.65, "lower_mark_eV": -5.9, "upper_mark_eV": -3.2}, "Br 4p": {"electrons_per_atom": 5.3, "centre_eV": -2.76, "lower_mark_eV": -4.1, "upper_mark_eV": -1.9}}, "shares_within_0.3_eV_of_the_valence_band_top_percent": {"U 5f": 89, "Br 4p": 5, "U 6d": 3, "O 2p": 1, "the rest": 2}, "shares_within_0.3_eV_of_the_conduction_band_bottom_percent": {"U 5f": 79, "Br 4p": 19, "the rest": 1}, "shares_of_the_highest_filled_state_percent": {"U 5f": 88, "Br 4p": 5, "U 6d": 3, "O 2p": 1, "the rest": 2}, "shares_of_the_lowest_empty_state_percent": {"U 5f": 80, "Br 4p": 18, "the rest": 1}}, "structure": {"cell": {"a": 4.107, "b": 11.948, "c": 12.91}, "sites": [["Na", "2a", 0, 0, 0], ["U", "4h", 0, 0.1812, 0.5], ["O", "4g", 0, 0.3218, 0], ["Br", "4i", 0, 0, 0.3546], ["Br", "8l", 0, 0.3485, 0.3546]], "relaxed_in": "r²SCAN+rVV10", "starting_structure": "a calculated one, made by putting other elements into a structure from the Materials Project or the Crystallography Open Database and relaxing it with the learned potential PET-OMat"}, "ground_state": {"method": "r²SCAN+rVV10", "program": "our DFT code", "energy_above_hull_meV_per_atom": 23, "magnetic_order": "antiferromagnetic"}, "run_times": {"this_property": ["Our DFT code, r²SCAN+rVV10 single point with density of states (22 atoms, 4×4×4 k-mesh, 7×7×7 k-mesh for the density of states, spin-polarised): 72 s on 16 vCPUs (AMD EPYC)."]}}